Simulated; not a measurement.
{"formula": "Fr2SeI4", "space_group": "I4/mmm", "property": "refractive index and optical absorption", "method": {"name": "r²SCAN+rVV10 by independent particles, moved to HSE06's gap, without excitons, local fields, phonons or spin–orbit coupling", "program": "dft", "known_error": "In our tests on 54 crystals with direct gaps over 1.2 eV, it missed the refractive index measured below the gap by 3% on average, while Abbe numbers were about a quarter too high, and absorption near the edge was often only half the measured."}, "notes": ["Local fields, which are strong in a molecule or a molecular ion, would lower the index most along its bonds, and can halve the birefringence. If p, d or f levels of I form a band edge, spin–orbit coupling mixes them, which can brighten a weak or forbidden transition, though not one that parity forbids, and can shrink the spread between polarisations.", "The onsets share the error of HSE06's gap. In our tests on 150 semiconductors to which it gave 1 to 4 eV, HSE06 missed the measured gap by 0.3 eV on average, and was up to about 1 eV too narrow in ionic ones.", "Coordinates of k are in the reciprocal axes of the conventional cell.", "The remaining notes are on the crystal's structure and ground state.", "Nearly all the compounds of Fr from which the hull is built are copies of like elements' compounds, so a missing competing phase is likelier than usual.", "The gap of a halide in r²SCAN+rVV10 is typically 25 to 35% too narrow, by our tests."], "caution": "Some of these results are doubtful; see the notes after them.", "structure": {"cell": {"a": 8.334, "c": 10.472}, "sites": [["Fr", "4d", 0, 0.5, 0.25], ["Se", "2a", 0, 0, 0], ["I", "8h", 0.2403, 0.2403, 0]], "relaxed_in": "r²SCAN+rVV10", "starting_structure": "a guess, made by putting other elements into another crystal's structure, with its cell estimated from like compounds, by learned potentials and a fit to DFT's volumes"}, "values": {"refractive_index_at_long_wavelengths": 2.12, "electronic_permittivity": 4.48, "refractive_index_at_589_nm": 2.33, "refractive_index_at_589_nm_by_polarisation": {"across c": 2.56, "along c": 1.76}, "birefringence_at_long_wavelengths": 0.563, "birefringence_at_589_nm": 0.805, "abbe_number": null, "onset_of_direct_absorption_at_1_per_μm_eV": 2.94, "onset_above_band_gap_eV": 0.53, "onset_of_direct_absorption_at_10_per_μm_eV": 3.0, "direct_absorption_at_589_nm_per_μm": 0, "efficiency_of_an_ideal_solar_cell_0.5_μm_thick_by_direct_absorption_percent": 5.8}, "ground_state": {"method": "r²SCAN+rVV10", "program": "dft", "energy_above_hull_meV_per_atom": 64, "magnetic_order": "none"}, "notes_on_the_results": {"notes": ["Every transition is moved up by 0.71 eV, which makes the least direct gap 2.48 eV, as in HSE06. The band gap in HSE06 is 2.41 eV, and without phonons nothing is absorbed between the two.", "The transition across r²SCAN+rVV10's least direct gap, at a point near k = (0.47, 0, 0.11), is forbidden or nearly so: its Kane energy 2|p|²/m is under 0.01 eV. The first transition at that point whose mean Kane energy is 1 eV or more lies 0.50 eV higher.", "Direct absorption that is under 1 per μm, but can still matter in a thick piece, begins at the least direct gap of 2.48 eV.", "Some polarisation reaches 1 per μm at 2.94 eV, and at 4.53 eV all of them do, a spread of 1.60 eV. By axis, it is first reached at 2.94 eV across c and 4.53 eV along c.", "Up to 9 eV, the mean ε₂, smoothed by 0.1 eV, has peaks of 11 at 3.7 eV and 4.8 at 7.9 eV.", "The mean index rises by 0.2361 from 656 to 486 nm, for an Abbe number of 5.6, which doesn't count, since the crystal absorbs at or near those wavelengths.", "Sunlight (AM1.5G) offers 7.4 mA/cm² above the band gap of 2.41 eV, of which a film 500 nm thick on a mirror, with no reflection at its front, absorbs 3.0 by direct transitions. With only the radiative loss of a perfect absorber with that gap, a film's efficiency would be 5.8%.", "Spin–orbit coupling, which is left out, narrows the least direct gap by 0.09 eV, and may move the onsets by as much."]}, "run_times": {"this_property": ["HSE06 single point with band energies (7 atoms, 3×3×3 k-mesh, bands at 5 k-points): 11 s on 32 vCPUs (Intel Xeon).", "r²SCAN+rVV10 single point with independent-particle optics, 2 runs (7 atoms, 75 k-points): 37 s (1 k-point for the optics, 19 empty bands) and 5.8 min (59 empty bands, k·p interpolation between the k-points) on 4 vCPUs (Intel Xeon).", "Together these used 32 vCPU-minutes."]}}